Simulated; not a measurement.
{"formula": "Sc5NiPt4", "space_group": "P4/mmm", "property": "plasma frequency and Fermi velocity", "method": {"name": "r²SCAN", "program": "The DFT code and BoltzTraP2 26.3.1", "known_error": "In our tests on 28 metals, its plasma frequencies missed the measured ones by 13% in the median and were mostly too high, most of all in the magnets Fe and FeSn, at 1.7 and 2.6 times the measured."}, "notes": ["BoltzTraP2 interpolated the bands from 5046 irreducible k-points. The sums over the Fermi surface are at 300 K, without spin–orbit coupling. The plasma frequency is Drude's, unscreened. All electrons are taken to have one mean free path λ, which isn't calculated. Correlations that make electrons heavier are left out."], "values": {"plasma_frequency_eV": 6.63, "rms_fermi_velocity_1e5_m_per_s": 7.17, "resistivity_times_mean_free_path_1e-16_ohm_m2": 8.33, "lowest_plasma_frequency_eV": 6.29, "highest_plasma_frequency_eV": 6.8, "resistivity_times_mean_free_path_along_best_axis_1e-16_ohm_m2": 7.96, "resistivity_times_mean_free_path_along_worst_axis_1e-16_ohm_m2": 9.2}, "structure": {"cell": {"a": 3.265, "c": 16.247}, "sites": [["Sc", "1a", 0, 0, 0], ["Sc", "2g", 0, 0, 0.2035], ["Sc", "2g", 0, 0, 0.4055], ["Ni", "1d", 0.5, 0.5, 0.5], ["Pt", "2h", 0.5, 0.5, 0.102], ["Pt", "2h", 0.5, 0.5, 0.3049]], "relaxed_in": "r²SCAN", "starting_structure": "a calculated one from the Alexandria database"}, "ground_state": {"method": "r²SCAN", "program": "dft", "energy_above_hull_meV_per_atom": 18, "magnetic_order": "none"}, "notes_on_the_results": {"notes": ["The plasma frequency is 6.80 eV in the ab plane and 6.29 along c, with a root mean square of 6.63. On their own k-mesh, these sums have 0.57 states per eV and atom at the Fermi level.", "The resistivity times λ is 7.96 × 10⁻¹⁶ Ω m² in the ab plane and 9.20 along c, with a harmonic mean of 8.33."]}, "run_times": {"this_property": ["r²SCAN single point with band energies (10 atoms, 288 k-points, bands at 56 k-points): 18 s on 4 vCPUs (AMD EPYC).", "r²SCAN single point with band energies, 15 runs (10 atoms, 288 k-points): from 10 s (bands at 128 k-points) to 28 s (bands at 1,009 k-points) on 16 vCPUs (AMD EPYC), summing to 5.3 min.", "BoltzTraP2, band interpolation and Boltzmann transport, 5 runs (10 atoms, 10 bands): from 16 s (128 irreducible k-points) to 35 s (1,890 irreducible k-points) on 4 vCPUs (Intel Xeon), summing to 1.7 min.", "BoltzTraP2, band interpolation and Boltzmann transport (10 atoms, 10 bands, 5,046 irreducible k-points): 2.7 min on 32 vCPUs (AMD EPYC).", "Together these used 3.0 vCPU-hours."]}}